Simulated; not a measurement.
{"formula": "Sr2CaPbBr8", "space_group": "P2/m", "property": "orbital make-up of the electronic states", "method": {"name": "r²SCAN+rVV10, with Löwdin's projections of the states", "program": "our DFT code", "known_error": "In our tests on 61 crystals, our DFT code and VASP agreed within 0.05 eV on a centre and 1 point on a share nine times in ten, but another choice of orbitals often changes a share by 10 to 60% of itself, and typically moves a centre by 0.1 eV, or by 0.3 for an early metal's d and 0.7 for a metal's p."}, "notes": ["Our DFT code projects the states on free atoms' orbitals, made orthogonal by Löwdin's method, and our own script averages over energy, so counts and shares are approximate.", "A shell's centre is the mean energy of the middle 80% of its filled states, over all its element's atoms, and its marks are the means around their 10% and 90% points. Its count includes its share of the bonds, so a formally empty shell has one too.", "Energies are from the valence-band top, and states are counted down to −17 eV. A shell may have gaps between its marks, so its centre is a mean and needn't be a level. Weight in a distant band can pull a mark far out, and the centre too.", "The shares of the highest filled and the lowest empty state are means over any states that are degenerate with them. Those within 0.3 eV can differ, since a flatter band nearby can outweigh that state.", "The rest of the states lies in shells that aren't named, such as most elements' outer s, or in no orbital, as between the atoms. Most metals' empty p shells aren't projected on, so their neighbours' counts and shares take in part of that weight.", "The empty d shells of Sr and Ca are projected on for the shares, and not for the counts.", "The d shells of Sr and Ca are wide enough to take in part of the neighbours' states, so their weight in the filled states can be too high.", "These states are calculated without spin–orbit coupling, which would split Br 4p and Pb 6p.", "The remaining notes are on the crystal's structure and ground state.", "Without spin–orbit coupling, the gap in r²SCAN+rVV10 of a halide of Tl or Pb is typically about 10% too narrow.", "With spin–orbit coupling a gap in r²SCAN+rVV10 is usually too narrow, so it needn't be nearer the real one than the gap without."], "structure": {"cell": {"a": 6.725, "b": 9.02, "c": 7.035, "beta": 90.22}, "sites": [["Sr", "2i", 0, 0.2464, 0], ["Ca", "1g", 0.5, 0, 0.5], ["Pb", "1h", 0.5, 0.5, 0.5], ["Br", "2m", 0.2568, 0, 0.159], ["Br", "2n", 0.2522, 0.5, 0.1441], ["Br", "4o", 0.257, 0.2401, 0.6447]], "relaxed_in": "r²SCAN+rVV10", "starting_structure": "a calculated one from the Alexandria database"}, "values": {"filled_shells": {"Pb 6s": {"electrons_per_atom": 2.0, "centre_eV": -6.27, "lower_mark_eV": -7.5, "upper_mark_eV": -0.4}, "Pb 6p": {"electrons_per_atom": 1.3, "centre_eV": null, "lower_mark_eV": null, "upper_mark_eV": -1.8}, "Br 4p": {"electrons_per_atom": 5.7, "centre_eV": -1.51, "lower_mark_eV": -2.5, "upper_mark_eV": -0.7}}, "shares_within_0.3_eV_of_the_valence_band_top_percent": {"Br 4p": 81, "Pb 6s": 15, "Sr 4d": 1, "Ca 3d": 1, "the rest": 1}, "shares_within_0.3_eV_of_the_conduction_band_bottom_percent": {"Pb 6p": 69, "Br 4p": 13, "Sr 4d": 6, "Ca 3d": 1, "the rest": 11}, "shares_of_the_highest_filled_state_percent": {"Br 4p": 83, "Pb 6s": 16, "the rest": 1}, "shares_of_the_lowest_empty_state_percent": {"Pb 6p": 68, "Br 4p": 14, "Sr 4d": 2, "the rest": 16}}, "ground_state": {"method": "r²SCAN+rVV10", "program": "our DFT code", "energy_above_hull_meV_per_atom": 42, "magnetic_order": "none"}, "notes_on_the_results": {"notes": ["Part of Pb 6p lies far down, among the s bands, which pull its lower mark down to −13.7 eV, and can pull its centre too, which comes out at −3.76 eV, so neither is given as a value."]}, "run_times": {"this_property": ["Our DFT code, r²SCAN+rVV10 single point with density of states, 2 runs (12 atoms, 48 k-points, 432-point k-mesh for the density of states): 33 to 51 s each on 16 vCPUs (Intel Xeon).", "Of these, the runs added for the analysis of the shells (methods run: r²SCAN+rVV10) used 14 vCPU-minutes.", "Of these, the runs added for the analysis of the band edges (methods run: r²SCAN+rVV10) used 8.8 vCPU-minutes.", "A calculation may also rest on runs that weren't added for it."]}}